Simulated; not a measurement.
{"formula": "La2MgTcO6", "space_group": "C2/m", "property": "a calculation that gave no result", "of": {"calculation": "magnetocrystalline anisotropy", "settings": {"functional": "r2SCAN", "self-consistent": false}}, "method": {"name": "magnetocrystalline anisotropy, for the crystal as relaxed in r²SCAN", "program": "dft"}, "notes": ["The remaining notes are on the crystal's structure and ground state.", "r²SCAN can choose the wrong magnetic order, or give one to a crystal that really has none."], "caution": "The crystal's structure or ground state is in some doubt; see the notes after the results.", "structure": {"cell": {"a": 9.731, "b": 5.573, "c": 5.647, "beta": 125.47}, "sites": [["La", "4i", 0.2503, 0, 0.7611], ["Mg", "2a", 0, 0, 0], ["Tc", "2d", 0, 0.5, 0.5], ["O", "4i", 0.254, 0, 0.3442], ["O", "8j", 0.0506, 0.2518, 0.7979]], "relaxed_in": "r²SCAN", "starting_structure": "a calculated one from the Open Quantum Materials Database"}, "ground_state": {"method": "r²SCAN", "program": "dft", "energy_above_hull_meV_per_atom": 9, "magnetic_order": "antiferromagnetic"}, "notes_on_the_results": {"notes": ["The anisotropy is not settled, since second variation couldn't be solved, and self-consistent runs alone aren't made for an order of so low a symmetry. The finest k-mesh has 32 points, with a smearing of 0.05 eV.", "The remaining notes are on the crystal's structure and ground state.", "The crystal lies 9 meV per atom above another structure of this formula, one from our own calculations in space group P2_1/c.", "Without a U, the gap in r²SCAN of a compound with moments on an open d shell can be several times too narrow."]}, "run_times": {"this_calculation": ["r²SCAN single point with force-theorem magnetic anisotropy, stopped by an error (20 atoms, 32 k-points, spin-polarised): 41 s on 16 vCPUs (Intel Xeon).", "r²SCAN single point (20 atoms, 32 k-points, spin-polarised): 20 s on 16 vCPUs (Intel Xeon).", "pymatgen, Ewald sums of magnetic dipoles: 1 s on 4 vCPUs (Intel Xeon).", "Together these used 16 vCPU-minutes."]}}